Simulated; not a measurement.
{"formula": "FePd6In", "space_group": "P4/mmm", "property": "Bader charges", "method": {"name": "r²SCAN, with Bader's analysis of the density", "program": "our DFT code", "known_error": "In our tests on over 100 crystals, our DFT code's and VASP's mean charges of an element differed by 0.01 e in the median, and by about 0.3 e at most, in perchlorates, where our DFT code's match a calculation with all the electrons."}, "notes": ["Sites are numbered by element in the order of the structure's list, and are given only where an element's atoms differ by 0.05 e or more.", "A Bader charge is not an oxidation state: in a salt it's usually smaller, and in an alloy it also counts how the atoms share the space.", "Our own script averages the atoms' charges, and gives any maximum of the density on a bond between two like atoms of a non-metal or metalloid to those atoms.", "Electrons between the atoms, as in an electride, count as an atom's unless the density has a maximum there.", "The remaining notes are on the crystal's structure and ground state.", "r²SCAN puts the magnetic metals Cr, Fe and Co too low in energy beside many of their compounds, so one that has been made can seem unstable, most of all where that element is among its competing phases.", "r²SCAN can give a metal moments that are too large, or that the real one lacks, and can choose the wrong order."], "values": {"mean_charges_e": {"Fe": 0.86, "Pd": -0.28, "In": 0.83}, "charges_of_unlike_sites_e": {"Pd1": -0.24, "Pd2": -0.31, "Pd3": -0.28}, "mean_basin_volumes_Å3": {"Fe": 10.8, "Pd": 16.0, "In": 14.6}}, "structure": {"cell": {"a": 3.943, "c": 7.812}, "sites": [["Fe", "1a", 0, 0, 0], ["Pd", "1c", 0.5, 0.5, 0], ["Pd", "1d", 0.5, 0.5, 0.5], ["Pd", "4i", 0, 0.5, 0.238], ["In", "1b", 0, 0, 0.5]], "relaxed_in": "r²SCAN", "starting_structure": "a calculated one from the Alexandria database"}, "ground_state": {"method": "r²SCAN", "program": "our DFT code", "energy_above_hull_meV_per_atom": 17, "magnetic_order": "ferromagnetic"}, "run_times": {"this_property": ["Our DFT code, r²SCAN single point with Bader charges (8 atoms, 784 k-points, spin-polarised): 2.2 min on 4 vCPUs (Intel Xeon)."]}}